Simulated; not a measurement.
{"formula": "PbTe", "space_group": "Fm-3m", "property": "the elastic constants, and the bulk, shear and Young's moduli, in HSE06+D3", "method": {"name": "small strains in HSE06, starting from the crystal as relaxed in HSE06+D3", "program": "dft", "run_in": "HSE06+D3", "as_run": ["The DFT code strained the relaxed crystal in HSE06+D3. Its stresses are corrected for a coarse k-mesh by runs of r²SCAN+rVV10."], "in_general": "The crystal is relaxed in HSE06, with D3 dispersion if its ground state is in HSE06+D3 or has layers, chains or molecules, and strained slightly along each independent direction, in its magnetic order. Each cell's atoms are relaxed on a coarse k-mesh, and r²SCAN's change of stress on a fine one corrects for that, except in magnetic, correlated or nearly gapless insulators. The moduli are Hill's means at 0 K. The DFT code relaxes the crystal and each strained cell's atoms, and gives the stresses. Our own scripts combine them and fit the constants."}, "notes": ["The DFT code strained the relaxed crystal in HSE06+D3. Its stresses are corrected for a coarse k-mesh by runs of r²SCAN+rVV10."], "caution": "Some of these results are doubtful; see the notes after them.", "values": {"bulk_modulus_in_HSE06+D3_in_GPa": 48, "shear_modulus_in_HSE06+D3_in_GPa": 30, "Young's_modulus_in_HSE06+D3_in_GPa": 75}, "structure": {"cell": {"a": 6.394}, "sites": [["Pb", "4a", 0, 0, 0], ["Te", "4b", 0.5, 0.5, 0.5]], "relaxed_in": "HSE06+D3", "starting_structure": "a measured one from the Crystallography Open Database"}, "notes_on_the_results": {"notes": ["Elastic constants in GPa (atoms relaxed under strains of about 1%): C₁₁ = 142, C₁₂ = 1.1, C₄₄ = 15.9.", "A polycrystal, by Hill's mean: bulk modulus 48.1 GPa, shear modulus 30.4 GPa, Young's modulus 75.3 GPa, Poisson's ratio 0.24. The crystal is so anisotropic that the mean is only a rough guide, since Reuss's and Voigt's bounds put the shear modulus between 23.0 and 37.7 GPa.", "Held at the hybrid's lattice and not its own, and with its atoms relaxed, r²SCAN+rVV10 gives a bulk modulus of 54.5 GPa and a shear modulus of 30.3 GPa."]}, "run_times": {"this_calculation": ["r²SCAN+rVV10 relaxation in a fixed cell for the elastic constants, 3 runs (2 atoms, 9×9×9 k-mesh, 1 step): 12 to 28 s each on 4 vCPUs (Intel Xeon), summing to 68 s.", "HSE06+D3 relaxation in a fixed cell for the elastic constants, 2 runs (2 atoms, 5×5×5 k-mesh, 1 step): 6 to 24 s each on 16 vCPUs (Intel Xeon).", "r²SCAN+rVV10 single point for the elastic constants, 4 runs (2 atoms): from 7 s (5×5×5 k-mesh) to 18 s (9×9×9 k-mesh) on 4 vCPUs (Intel Xeon), summing to 50 s.", "Together these used 16 vCPU-minutes."]}}